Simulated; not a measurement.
{"formula": "LiN3", "space_group": "C2/m", "property": "relaxed structure and ground state", "method": {"name": "r²SCAN+rVV10", "program": "dft", "in_general": "The crystal is relaxed with density functional theory in a plane-wave PAW code, using r²SCAN+rVV10, with spin. That is r²SCAN, a meta-GGA functional, with the nonlocal rVV10 term for dispersion forces. DFT starts from a learned potential's guess (PET-MAD or PET-OMat) where that lies near the starting structure, and from the starting structure too where the guess goes far. A few collinear magnetic orders are tried wherever a moment survives, and the relaxation keeps the starting symmetry unless such an order lowers it. All this is at 0 K, for perfectly ordered crystals, without zero-point energy, spin–orbit coupling or a Hubbard U.", "caveats": ["r²SCAN makes azides too stable beside N₂. In our tests without dispersion, 11 metal azides all came out below their measured formation enthalpies (Gray and Waddington, 1956, Proc. R. Soc. Lond. A 235, 106), by 0.5 to 1.1 eV for each N₃ group. So an azide can seem stable though the real one would release energy by giving off N₂."]}, "notes": ["r²SCAN makes azides too stable beside N₂. In our tests without dispersion, 11 metal azides all came out below their measured formation enthalpies (Gray and Waddington, 1956, Proc. R. Soc. Lond. A 235, 106), by 0.5 to 1.1 eV for each N₃ group. So an azide can seem stable though the real one would release energy by giving off N₂."], "structure": {"cell": {"a": 5.484, "b": 3.262, "c": 4.802, "beta": 104.15}, "sites": [["Li", "2a", 0, 0, 0], ["N", "2d", 0, 0.5, 0.5], ["N", "4i", 0.3821, 0, 0.2611]], "relaxed_in": "r²SCAN+rVV10", "starting_structure": "a calculated one from the Materials Project", "before_relaxation": {"space_group": "C2/m", "cell": {"a": 5.503, "b": 3.269, "c": 4.84, "beta": 104.78}, "sites": [["Li", "2a", 0, 0, 0], ["N", "2d", 0, 0.5, 0.5], ["N", "4i", 0.3846, 0, 0.2592]]}}, "values": {"volume_Å3_per_atom": 10.41, "density_g_per_cm3": 1.95, "formation_energy_eV_per_atom": -0.213, "cohesive_energy_eV_per_atom": 4.22, "band_gap_eV": 4.14, "least_direct_gap_eV": 4.6, "magnetic_order": "none"}, "notes_on_the_results": {"notes": ["Relaxed LiN₃: space group C2/m, 4 atoms in the primitive cell, 10.41 Å³ per atom, 1.95 g/cm³", "Neighbours: Li has 6 N (2 at 2.16 and 4 at 2.25 Å) [LiN₆ octahedron, angles 87 to 93°]. N1 has 2 N at 1.17 Å (180° apart). N2 has 1 N at 1.17 Å and 3 Li (1 at 2.16 and 2 at 2.25 Å). The shortest Li–Li distance is 3.19 Å.", "Formation energy: −0.213 eV per atom, from bcc Li (space group Im-3m) and N₂ molecules.", "Magnetism: no moments survive from a start with parallel spins.", "Band gap (r²SCAN+rVV10): 4.14 eV, indirect, from the zone-boundary point k = (0, 0, 0.5) to the zone-boundary point k = (1, 0, −0.5). The least direct gap is 4.60 eV, at the zone-boundary point k = (0.5, 0.5, −0.5). Here k is in the reciprocal axes of the conventional cell."]}, "run_times": {"this_calculation": ["r²SCAN+rVV10 single point, 2 runs (4 atoms): 8 s (1,008 k-points) and 13 s (196 k-points, spin-polarised) on 4 vCPUs.", "r²SCAN+rVV10 relaxation (4 atoms, 196 k-points, 8 steps): 9 s on 4 vCPUs (Intel Xeon Platinum 8488C).", "r²SCAN+rVV10 single point with band energies, 3 runs (4 atoms, 196 k-points): from 3 s (bands at 37 k-points) to 4 s (bands at 69 k-points) on 4 vCPUs (Intel Xeon 6975P-C), summing to 11 s.", "Together these used 2.7 vCPU-minutes."]}}